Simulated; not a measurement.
{"formula": "Ag2PdSnF8", "space_group": "P-1", "property": "elastic stiffness", "method": {"name": "r²SCAN, from the stresses under strains of about 1% with the atoms relaxed, at 0 K", "program": "dft", "known_error": "In our tests of r²SCAN on semiconductors and insulators without moments, the bulk modulus was typically 6% from the measured one (167 crystals), and the shear modulus 4%, mostly too high (57)."}, "notes": ["The constants are the independent ones, in Voigt's notation, with x along a and y in the plane of a and b.", "The first three moduli are a polycrystal's, as Hill's means of Reuss's and Voigt's bounds, and they give the sound speeds and the Debye temperature. The hydrostatic bulk modulus is a single crystal's, in the limit of zero pressure. The minimum conductivity is Cahill's estimate of what vibrations alone would carry in the same solid fully disordered, at high temperature, and isn't the crystal's.", "An elastically stable crystal can still have unstable vibrations.", "The values leave out spin–orbit coupling.", "The remaining notes are on the crystal's structure and ground state.", "r²SCAN puts Cu's and Ag's filled d levels too high, so such a compound's gap is typically 1 to 2 eV too narrow, and can close."], "caution": "Some of these results are doubtful; see the notes after them.", "values": {"bulk_modulus_GPa": 32.7, "shear_modulus_GPa": 8.2, "young_modulus_GPa": 22.6, "poisson_ratio": 0.38, "elastically_stable": true, "elastic_constants_GPa": {"C11": 32.1, "C12": 26.7, "C13": 26.2, "C22": 42.3, "C23": 33.6, "C33": 79.9, "C44": 11.2, "C55": 8.3, "C66": 20.6, "C14": 0.8, "C15": -1.8, "C16": -0.2, "C24": -0.9, "C25": 0.8, "C26": -8.1, "C34": 0.4, "C35": -1.5, "C36": -6.9, "C45": -7.8, "C46": 0.0, "C56": -4.6}, "density_g_per_cm3": 5.4, "hydrostatic_bulk_modulus_GPa": 29.1, "bulk_modulus_bounds_GPa": [29.1, 36.4], "shear_modulus_bounds_GPa": [3.8, 12.5], "universal_anisotropy_index": 12, "bulk_over_shear_modulus": 4.0, "young_moduli_along_x_y_z_GPa": [13.3, 15.3, 50.2], "linear_compressibilities_along_x_y_z_per_TPa": [22.3, 9.46, 2.6], "longitudinal_sound_speed_km_per_s": 2.84, "transverse_sound_speed_km_per_s": 1.23, "mean_sound_speed_km_per_s": 1.39, "debye_temperature_K": 167, "minimum_lattice_thermal_conductivity_W_per_m_K": 0.48}, "structure": {"cell": {"a": 4.857, "b": 5.251, "c": 7.202, "alpha": 84.71, "beta": 87.82, "gamma": 85.19}, "sites": [["Ag", "2i", 0.4342, 0.5109, 0.7518], ["Pd", "1a", 0, 0, 0], ["Sn", "1b", 0, 0, 0.5], ["F", "2i", 0.1357, 0.1256, 0.7376], ["F", "2i", 0.1197, 0.2972, 0.3445], ["F", "2i", 0.3076, 0.7352, 1.0121], ["F", "2i", 0.3519, 0.7965, 0.461]], "relaxed_in": "r²SCAN", "starting_structure": "a calculated one from the Alexandria database"}, "ground_state": {"method": "r²SCAN", "program": "dft", "energy_above_hull_meV_per_atom": 48, "magnetic_order": "none"}, "notes_on_the_results": {"notes": ["The crystal is so anisotropic that its polycrystal's shear modulus, and what follows from that, is only a rough guide.", "Its softest strain costs so little that a small error could make it unstable, so the shear modulus, and all that follows from that, is rough."]}, "run_times": {"this_property": ["r²SCAN relaxation in a fixed cell for the elastic constants, 13 runs (12 atoms, 108 k-points): from 7 s (1 step) to 21 s (5 steps) on 16 vCPUs (AMD EPYC), summing to 3.6 min."]}}